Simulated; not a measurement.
{"formula": "Ba2RhNpS6", "space_group": "C2/m", "property": "magnetic ground state among collinear orders", "method": {"name": "r²SCAN", "program": "dft", "known_error": "On compounds of Ce, Yb and the actinides in our tests, it told rightly whether a magnet has a net moment or is an antiferromagnet in 29 of 41, and gave moments to 30 of 43 that have no magnetic order."}, "notes": ["The moments are spins alone, and a site's is that within a sphere whose radius is about 0.4 of its atom's shortest bond.", "A label such as Rh1 counts that element's sites, in the structure's order.", "The values with spin–orbit coupling rest on a further run, with no atom moved and the spins started along c. All the others leave it out. A small change in an actinide's spin doesn't show that the coupling matters little.", "A partly filled 5f shell has several states in r²SCAN, and a calculation can end in one that is up to 0.1 eV per atom above the lowest, with another gap and another ranking of the magnetic orders. An order of the 5f electrons can distort a crystal far more here than it really does: in our tests it strained a cubic one by 3.5%.", "The moments on neptunium are the spins alone, without the orbital moment, which opposes the spin and is usually as large or larger. The real moments on neptunium, and their order, may be quite different, or they may vanish.", "r²SCAN puts the filled 5f levels of neptunium too high and the empty ones too low, so the real gap may be much wider than r²SCAN's."], "caution": "Some of these results are doubtful; see the notes after them.", "structure": {"cell": {"a": 11.977, "b": 6.905, "c": 12.326, "beta": 106.52}, "sites": [["Ba", "4i", 0.1204, 0, 0.3899], ["Ba", "4i", 0.3089, 0, 0.8755], ["Rh", "2a", 0, 0, 0], ["Rh", "2d", 0, 0.5, 0.5], ["Np", "4i", 0.3949, 0, 0.2371], ["S", "4i", 0.1736, 0, 0.152], ["S", "4i", 0.3913, 0, 0.6377], ["S", "8j", 0.0774, 0.241, 0.9032], ["S", "8j", 0.1264, 0.2546, 0.6092]], "relaxed_in": "r²SCAN", "starting_structure": "a calculated one from the Alexandria database"}, "values": {"magnetic_order": "ferromagnetic", "kind_of_order_is_decided_in_this_method": false, "net_moment_μB_per_formula_unit": 2.0, "magnetisation_T": 0.095, "site_moments_μB": {"Rh1": -0.06, "Np": 2.33, "S3": -0.06, "S1": -0.08, "S4": -0.06, "S2": -0.1}, "with_spin_orbit": {"sizes_of_spin_moments_μB": {"Np": 2.14}, "net_spin_moment_μB_per_formula_unit": 1.9}, "without_it_on_the_same_k_points": {"sizes_of_spin_moments_μB": {"Np": 2.33}, "net_spin_moment_μB_per_formula_unit": 2.0}, "list_of_orders": [{"order": "parallel spins", "energy_meV_per_magnetic_atom": 0}, {"order": "spins opposed in none of the Np–Np pairs at 6.25 Å, half at 6.83 Å, 2/3 at 6.91 Å and all at 6.99 Å", "energy_meV_per_magnetic_atom": 1.8}, {"order": "spins opposed in none of the Np–Np pairs at 6.25 Å, all at 6.83 Å, 2/3 at 6.91 Å and none at 6.99 Å", "energy_meV_per_magnetic_atom": 3.7}, {"order": "spins opposed in all of the Np–Np pairs at 6.25 Å, none at 6.83 Å, none at 6.91 Å and none at 6.99 Å", "energy_meV_per_magnetic_atom": 4.7}]}, "ground_state": {"method": "r²SCAN", "program": "dft", "energy_above_hull_meV_per_atom": 67}, "notes_on_the_results": {"notes": ["By their coarse meshes of k-points, the list's energies can be several meV off.", "The crystal's relaxation began in space group R-3m with 20 atoms in the primitive cell, and didn't keep that symmetry.", "The magnetic order is undecided, since the lowest states are too close to rank with confidence. The values are for one of them.", "This is the lowest state found from 27 collinear starts. The list's distances and energies, per Np, are from rougher runs with fewer k-points, on one structure close to the final one. In the rougher runs, an opposed order at +1.8 meV per Np has a gap in r²SCAN that is 0.08 eV wider than parallel spins'. The list leaves out further states, from +6.3 up.", "The states in the list of orders may have different fillings of the f orbitals, and much of their differences in energy may not be a coupling of the spins.", "Parallel spins gain 148 meV per Np on leaving the crystal's symmetry, under which the electrons share a degenerate level's orbitals equally. That comes from filling some of those orbitals rather than others, together with the distortion, and mostly from the filling if the atoms hardly move.", "Spin–orbit coupling, which the search of orders leaves out, splits an f shell's levels by itself, so the real crystal may gain nothing by distorting."]}}